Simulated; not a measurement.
{"formula": "W2RuB2", "space_group": "P4/mnc", "property": "Mössbauer parameters", "of": {"nucleus": "99Ru"}, "method": {"name": "r²SCAN", "program": "dft", "known_error": "In our tests its isomer shifts missed 11 measured ones by 0.06 mm/s on average, of a range of 1.9."}, "notes": ["The parameters are for atoms at rest. Velocities are for the γ ray of 89.4 keV. The coupling is eQVzz, for the excited level's tabulated quadrupole moment Q of +231 mb (Stone, IAEA, INDC(NDS)-0833, 2021).", "The isomer shift is against Ru metal, from the density at the nucleus by a straight line that is fitted to the measured shifts of 11 sites. Four of those are complex ions, which we calculated in salts of our own choice. We haven't compared this nucleus's calculated couplings with measured ones.", "Spin–orbit coupling is left out, which can move the gradients at and beside W. In our tests it moved some heavy elements' by next to nothing, and Bi's in Bi₂Se₃ by over half."], "caution": "The crystal's structure or ground state is in some doubt; see the notes after the results.", "structure": {"cell": {"a": 5.864, "c": 6.427}, "sites": [["W", "8h", 0.1572, 0.3081, 0], ["Ru", "4e", 0, 0, 0.2895], ["B", "8g", 0.1128, 0.6128, 0.25]], "relaxed_in": "r²SCAN", "starting_structure": "a calculated one from the Open Quantum Materials Database"}, "values": {"sites": {"Ru": {"isomer_shift_mm_per_s": -0.13, "quadrupole_coupling_mm_per_s": -0.02, "Vzz_1e21_V_per_m2": -0.31, "asymmetry": 0, "Vzz_axis": "along c"}}}, "ground_state": {"method": "r²SCAN", "program": "dft", "energy_above_hull_meV_per_atom": 5, "magnetic_order": "none"}, "notes_on_the_results": {"notes": ["By Löwdin's projections, Ru's d orbitals hold 7.19 electrons, and dxy + dx²−y² − (dxz + dyz)/2 − dz² is +0.01, with z along the axis of Vzz. These counts move charge from anions to cations, so they compare only between sites with like neighbours, and to about 0.03 electron. A positive imbalance makes Vzz more positive, but uneven p orbitals, which aren't counted, often outweigh it.", "The remaining notes are on the crystal's structure and ground state.", "The crystal lies 5 meV per atom above another structure of this formula, one built by analogy with a form of Mo₂RuB₂, in space group Pnnm."]}, "run_times": {"this_property": ["r²SCAN single point with electric field gradients, 2 runs (20 atoms): 4 s (392 k-points) and 6 s (864 k-points) on 16 vCPUs (AMD EPYC).", "r²SCAN single point (20 atoms, 392 k-points): 14 s on 16 vCPUs (Intel Xeon).", "Together these used 6.4 vCPU-minutes."]}}